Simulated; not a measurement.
{"formula": "MnPdAu2", "space_group": "P4/mmm", "property": "magnetic ground state among collinear orders", "method": {"name": "r²SCAN", "program": "dft", "known_error": "On metals of V to Ni other than oxides and halides in our tests, it told rightly whether a magnet has a net moment or is an antiferromagnet in 82 of 96, made strong magnets' net moments 14% too large on average, and gave moments to 13 of 22 that have no magnetic order. Its competing phases and elements may have used any of our builds. Put on one zero, their energies agreed within 0.13 meV per atom in nine of ten, but about one magnetic run in fifty ended in another state."}, "notes": ["The moments are spins alone, and a site's is that within a sphere whose radius is about 0.4 of its atom's shortest bond.", "The values with spin–orbit coupling rest on a further run, with no atom moved and the spins started along c. All the others leave it out.", "Plain r²SCAN's moments in the antiferromagnetic metals that we tested were about right where the measured ones are large, but 1 to 2 μB too high where those are about 2 μB or less. Plain r²SCAN also gives moments, small or large, to many metals that have no magnetic order."], "caution": "Some of these results are doubtful; see the notes after them.", "structure": {"cell": {"a": 4.029, "c": 3.987}, "sites": [["Mn", "1a", 0, 0, 0], ["Pd", "1c", 0.5, 0.5, 0], ["Au", "2e", 0, 0.5, 0.5]], "relaxed_in": "r²SCAN", "starting_structure": "a calculated one from the Open Quantum Materials Database"}, "values": {"magnetic_order": "antiferromagnetic", "kind_of_order_is_decided_in_this_method": true, "net_moment_μB_per_formula_unit": 0.0, "site_moments_μB": {"Mn": [4.36, -4.36], "Pd": [0.1, -0.1]}, "with_spin_orbit": {"sizes_of_spin_moments_μB": {"Mn": 4.35}}, "without_it_on_the_same_k_points": {"sizes_of_spin_moments_μB": {"Mn": 4.36}}, "list_of_orders": [{"order": "the ground state's order (spins opposed in 1/3 of the Mn–Mn pairs at 4.02 Å)", "energy_meV_per_magnetic_atom": -38}, {"order": "spins opposed in 2/3 of the Mn–Mn pairs at 4.02 Å", "energy_meV_per_magnetic_atom": -29}, {"order": "parallel spins", "energy_meV_per_magnetic_atom": 0}, {"order": "spins opposed in all of the Mn–Mn pairs at 4.02 Å", "energy_meV_per_magnetic_atom": 35}]}, "ground_state": {"method": "r²SCAN", "program": "dft", "energy_above_hull_meV_per_atom": 0}, "notes_on_the_results": {"notes": ["By their coarse meshes of k-points, the list's energies can be several meV off.", "Spins are opposed in all of the Mn–Mn pairs at 3.99 Å and in none at 4.03 Å. The spins form alternating (001) layers, 4.0 Å apart.", "This is the lowest state found from six collinear starts. The list's distances and energies, per Mn, are from rougher runs with fewer k-points, on the structure relaxed from parallel spins. With the two compared states relaxed and with the full k-points, this state lies 36 meV per Mn below parallel spins. The list leaves out further states, from −30 up."]}}